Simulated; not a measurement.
{"subject": "A step of wet etching: the Si–Ge bond of SiH₂F–GeH₃, attacked in water by peracetic acid, as an oxidant, with 3 further water molecules", "context": "The cluster is a free molecule that stands for one site of SiGe, with no lattice to hold it. The etchant is met in mixtures of HF, H₂O₂ and acetic acid. Clusters and etchants are crossed systematically, so this needn't be a workable etch, and one step's rate isn't a film's etch rate.", "cluster_smiles": "F[SiH2:1][GeH3:2]", "etchant_smiles": "[OH:3][O:4]C(C)=O", "numbered_atoms": "1 is the centre, 2 leaves it, and 3 or an atom like it attacks, and parts from 4. Protons on N, O, S and halogens are free to move, so the names are of the starting forms.", "total_charge": 0, "method": {"search": "A learned potential (OrbMol-v2), with a correction for the solvent that we fitted to DFT, searched at random for the complexes, intermediates and saddles, with protons passing directly or by way of the other molecules. It kept only paths on which the named etchant breaks the named bond, though a water may bind the centre too, and which leave the cluster's other bonds whole. So an attack by another of the molecules, on another bond or on a capping group may be faster. Most of that search ran on a quicker network that we taught to copy the potential, which then refined the lowest. All structures are closed shells, so no path by way of radicals, or of the solid's own electrons and holes, was searched.", "structures_and_vibrations": "B3LYP-D4 in PySCF, in a C-PCM continuum of water with SMD's radii (but at least 2 Å for metals), then converged the lowest candidates, followed each saddle downhill to both its ends by relaxations in short steps, and gave the vibrations, by differences of its forces. Its basis is def2-SVP on H to F, and def2-TZVP on heavier atoms without the main groups' f functions, with diffuse functions on N, chalcogens and halogens. Every structure, vibration and energy here is from DFT or beyond. ", "energies": "Final energies are single points by PySCF, in the def2-TZVPD basis with density fitting, in SMD's continuum of water at 25 °C, with SMD18's radii for Br and I and at least 2 Å for each metal. Elements past Kr have def2's scalar-relativistic core potentials, and there is no other relativity, no spin–orbit coupling and no counterpoise correction. The second continuum is C-PCM, with 1.2 times the van der Waals radii (1.32 Å for H, and at least 2.4 Å for metals) and no surface tensions. The values in a vacuum are on the same structures. There most ions with two or more negative charges don't bind their last electrons, which only the basis holds in. CCSD(T) is a composite estimate of its basis limit in a vacuum, with ωB97M-V's solvation energy added: Hartree–Fock in quadruple zeta, MP2's correlation extrapolated from triple and quadruple zeta (both by PySCF), and Psi4's DLPNO-CCSD(T) less its local MP2 in triple zeta, with its normal cut-offs, but for a tight one on pairs and looser ones on triples. The bases are jun-cc-pV(n+d)Z for H, B to F and Al to Cl, cc-pwCVnZ for the d block, and aug-cc-pwCVnZ less its highest diffuse shell for the heavier p block, with core potentials from Cu on. The d block's outer cores and the heavier p block's d shells are correlated, and other cores are frozen. On 14 small reactions of ours, the local approximation was 0.014 eV (0.6% of their mean size) from canonical CCSD(T) on average, and at most 0.04 eV (3%), and bound every complex a little too weakly.", "charges_and_bond_orders": "Charges, Wiberg's bond orders (both in intrinsic atomic orbitals) and frontier levels are ωB97M-V's in SMD. Atoms are numbered by their lines in that point's own structure, and angles are in degrees.", "free_energies": "A free energy adds to each method's energy the zero-point and thermal terms of a rigid rotor and harmonic oscillator, with Grimme's free-rotor entropy for soft modes, at 1 mol/L. Each state is the lowest arrangement that was found for it, with no symmetry number or entropy of conformers, so values are for one bond. Changes of conformer and of hydrogen bonds, the moves of protons away from an intermediate's centre or within the reactants' and products' complexes, and a metal's uptake of water are all taken to be fast.", "barriers_and_rates": "The barrier is the largest rise in free energy along the path, from the separate reactants, their complex, or any intermediate that is reached before that rise's top. B3LYP-D4, with estimated thermal terms, judges which minima off the path are so reached. But where such a minimum seemed deep enough to raise the barrier, and its way in lay within about 30 kJ/mol of that top, ωB97M-V at 25 °C settles it for all methods. Every method's barrier is along the path that is lowest by ωB97M-V, which needn't be its own lowest. Rates are Eyring's, with no tunnelling or recrossing. The continuum is that of pure water at 25 °C at every temperature, which is a rough stand-in for a hot or concentrated bath, and its own entropy is counted in the energy. Bringing molecules together costs a gas's entropy here, so a barrier from the separate reactants probably grows too fast with temperature, by roughly 15 kJ/mol in 100 K, and these rates give no reliable activation energy."}, "known_errors": "These calculations missed their check against measurements, in every method. On 31 measured rates of molecules in water, ωB97M-V's barriers are 13 kJ/mol (17%) off on average, which is over a hundredfold in rate. It orders 49 of 53 clearly different pairs of molecules' rates rightly, but its differences are about as far off as the measured ones are large. Against 19 etch rates of Si, Ge and their compounds, each taken as one site's barrier, it's 27 kJ/mol (30%) off, and orders only 16 of 21 clear pairs rightly, so it doesn't predict selectivities. Its 22 activation energies are 30 kJ/mol (51%) too low on average. No molecule tested an oxidation, fluoride's attack on Si, or any bond of Si or Ge but Si–O, and nothing tested HfO₂, ZrO₂, a low-k film or any III–V compound but AlN. For bonds of Ge, ωB97M-V rightly makes SiGe slower than Si in TMAH, but with a barrier 40 kJ/mol (46%) too high. That of Ge in H₂O₂ is 57 (83%) too high, which wrongly makes it slower than Si there, though it really etches far faster. In our oxidations by peroxides, ωB97M-V is on average 14 kJ/mol (about 12% of the barrier) above CCSD(T) at 100 highest saddles whose O–O is over 1.7 Å, by up to 49, but on average level with it at 292 shorter ones. So a barrier with a long O–O is probably too high, and its choice between two mechanisms with unlike O–O lengths is unreliable. The products' complex is the lowest oxidised form that was found, which may lie further steps beyond the last saddle. In our own tests, three new searches in place of the one, with an earlier and less thorough way of following them up, moved 102 barriers by 4 kJ/mol (6%) on average, 13 of them by over 10, and by at most 26. Converging and vibrating the structures again in a triple-zeta basis on every atom moved 21 smaller cases' barriers by 1.2 kJ/mol (1.4%) on average, and by at most 4. The forces leave out the grid's response. Adding it, on a finer grid, moved 34 structures' free energies by 0.3 kJ/mol on average (0.4% of a typical barrier), and by at most 3.", "separate_reactants": {"about": "The zero of every level is the cluster alone at 1 mol/L, and the etchant together with its waters at 1 mol/L, each in the continuum.", "cluster": {"centre": "Si2", "centre's_charge": 0.96, "centre's_neighbours": [{"atoms": "Si2–Ge3", "group": "GeH₃, which leaves", "length_ang": 2.388, "bond_order": 0.97, "charge": 0.2}, {"atoms": "Si2–F1", "group": "F", "length_ang": 1.641, "bond_order": 0.6, "charge": -0.6, "hydrogen_bonds_accepted": 0, "angle_from_the_leaving_atom": 109}, {"atoms": "Si2–H4", "group": "H", "length_ang": 1.482, "bond_order": 0.92, "charge": -0.16, "angle_from_the_leaving_atom": 113}, {"atoms": "Si2–H5", "group": "H", "length_ang": 1.482, "bond_order": 0.92, "charge": -0.16, "angle_from_the_leaving_atom": 113}], "highest_filled_eV": -10.091, "lowest_empty_eV": 0.988}, "etchant_with_its_waters": {"molecules": "C₂H₄O₃ + 3 H₂O", "highest_filled_eV": -11.032}}, "mechanism": "oxidation in several steps", "lowest_path_found": [{"point": "the reactants' complex", "molecules": "C₂H₄O₃ + GeSiH₅F + 3 H₂O", "free_energy_at_25_C_kJ_per_mol": {"ωB97M-V": 23.3, "PBE0-D3(BJ)": 25.8, "r²SCAN-D4": 24.6, "LC-ωPBE-D3(BJ)": 24.7, "ωB97M-V in C-PCM": 25.9}, "energy_without_thermal_terms_by_ωB97M-V_kJ_per_mol": -29.2, "centre": "Si2", "centre's_charge": 0.94, "centre's_neighbours": [{"atoms": "Si2–Ge3", "group": "GeH₃, which leaves", "length_ang": 2.389, "bond_order": 0.97, "charge": 0.2}, {"atoms": "Si2–F1", "group": "F", "length_ang": 1.66, "bond_order": 0.56, "charge": -0.62, "hydrogen_bonds_accepted": 0, "angle_from_the_leaving_atom": 105}, {"atoms": "Si2–H12", "group": "H", "length_ang": 1.479, "bond_order": 0.92, "charge": -0.17, "angle_from_the_leaving_atom": 115}, {"atoms": "Si2–H13", "group": "H", "length_ang": 1.478, "bond_order": 0.92, "charge": -0.16, "angle_from_the_leaving_atom": 116}]}, {"point": "saddle 1", "what": "Between the two ends of its descents, Si2–O4 forms and H17 moves from O4 to O11.", "unstable_mode_per_cm": "362i", "that_mode_mostly_changes": ["O4–H17", "O11–H17"], "free_energy_at_25_C_kJ_per_mol": {"ωB97M-V": 35.0, "PBE0-D3(BJ)": 31.1, "r²SCAN-D4": 24.9, "LC-ωPBE-D3(BJ)": 33.4, "ωB97M-V in C-PCM": 43.0}, "energy_without_thermal_terms_by_ωB97M-V_kJ_per_mol": -14.0, "note": "By ωB97M-V, with the thermal terms, it lies under a neighbouring minimum, and so is no barrier from that side.", "centre": "Si2", "centre's_charge": 0.94, "centre's_neighbours": [{"atoms": "Si2–Ge3", "group": "GeH₃, which leaves", "length_ang": 2.403, "bond_order": 0.93, "charge": 0.17}, {"atoms": "Si2–F1", "group": "F", "length_ang": 1.71, "bond_order": 0.48, "charge": -0.66, "hydrogen_bonds_accepted": 0, "angle_from_the_leaving_atom": 96}, {"atoms": "Si2–O4", "group": "O(O)", "length_ang": 2.072, "bond_order": 0.3, "charge": -0.44, "hydrogen_bonds_accepted": 1, "angle_from_the_leaving_atom": 82}, {"atoms": "Si2–H12", "group": "H", "length_ang": 1.481, "bond_order": 0.91, "charge": -0.18, "angle_from_the_leaving_atom": 120}, {"atoms": "Si2–H13", "group": "H", "length_ang": 1.48, "bond_order": 0.91, "charge": -0.18, "angle_from_the_leaving_atom": 119}], "other_changing_bonds": [{"atoms": "O4–H17", "length_ang": 1.273, "bond_order": 0.36}, {"atoms": "O11–H17", "length_ang": 1.152, "bond_order": 0.48}]}, {"point": "intermediate 1", "what": "an adduct", "molecules": "GeSiC₂H₈O₃F⁻ + H₃O⁺ + 2 H₂O", "free_energy_at_25_C_kJ_per_mol": {"ωB97M-V": 38.4, "PBE0-D3(BJ)": 35.3, "r²SCAN-D4": 30.4, "LC-ωPBE-D3(BJ)": 38.2, "ωB97M-V in C-PCM": 51.5}, "energy_without_thermal_terms_by_ωB97M-V_kJ_per_mol": -15.8, "centre": "Si2", "centre's_charge": 0.96, "centre's_neighbours": [{"atoms": "Si2–Ge3", "group": "GeH₃, which leaves", "length_ang": 2.401, "bond_order": 0.94, "charge": 0.15}, {"atoms": "Si2–F1", "group": "F", "length_ang": 1.73, "bond_order": 0.45, "charge": -0.67, "hydrogen_bonds_accepted": 0, "angle_from_the_leaving_atom": 93}, {"atoms": "Si2–O4", "group": "O(O)", "length_ang": 1.962, "bond_order": 0.37, "charge": -0.49, "hydrogen_bonds_accepted": 1, "angle_from_the_leaving_atom": 92}, {"atoms": "Si2–H12", "group": "H", "length_ang": 1.483, "bond_order": 0.9, "charge": -0.19, "angle_from_the_leaving_atom": 119}, {"atoms": "Si2–H13", "group": "H", "length_ang": 1.488, "bond_order": 0.88, "charge": -0.19, "angle_from_the_leaving_atom": 118}], "imaginary_modes_counted_as_real_per_cm": ["14i"]}, {"point": "saddle 2", "what": "Between the two ends of its descents, Si2–O5 forms, Ge3–O4 forms, Si2–Ge3 breaks and O4–O5 breaks.", "unstable_mode_per_cm": "485i", "that_mode_mostly_changes": ["O4–O5", "Ge3–O4"], "free_energy_at_25_C_kJ_per_mol": {"ωB97M-V": 73.2, "PBE0-D3(BJ)": 59.1, "r²SCAN-D4": 27.1, "LC-ωPBE-D3(BJ)": 90.3, "ωB97M-V in C-PCM": 83.3}, "energy_without_thermal_terms_by_ωB97M-V_kJ_per_mol": 21.8, "centre": "Si2", "centre's_charge": 1.05, "centre's_neighbours": [{"atoms": "Si2–Ge3", "group": "GeH₃, which leaves", "length_ang": 2.494, "bond_order": 0.71, "charge": 0.2}, {"atoms": "Si2–F1", "group": "F", "length_ang": 1.762, "bond_order": 0.42, "charge": -0.62, "hydrogen_bonds_accepted": 1, "angle_from_the_leaving_atom": 86}, {"atoms": "Si2–O4", "group": "O(O)", "length_ang": 1.746, "bond_order": 0.58, "charge": -0.57, "hydrogen_bonds_accepted": 0, "angle_from_the_leaving_atom": 72}, {"atoms": "Si2–O5", "group": "O(C)(O)", "length_ang": 2.838, "bond_order": 0.05, "charge": -0.34, "hydrogen_bonds_accepted": 0, "angle_from_the_leaving_atom": 105}, {"atoms": "Si2–H12", "group": "H", "length_ang": 1.485, "bond_order": 0.89, "charge": -0.2, "angle_from_the_leaving_atom": 119}, {"atoms": "Si2–H13", "group": "H", "length_ang": 1.485, "bond_order": 0.88, "charge": -0.21, "angle_from_the_leaving_atom": 127}], "other_changing_bonds": [{"atoms": "Ge3–O4", "length_ang": 2.576, "bond_order": 0.18}, {"atoms": "O4–O5", "length_ang": 1.657, "bond_order": 0.7}]}, {"point": "the products' complex", "molecules": "GeSiH₅OF + C₂H₄O₂ + 3 H₂O", "free_energy_at_25_C_kJ_per_mol": {"ωB97M-V": -448.3, "PBE0-D3(BJ)": -428.8, "r²SCAN-D4": -433.3, "LC-ωPBE-D3(BJ)": -443.8, "ωB97M-V in C-PCM": -436.1}, "energy_without_thermal_terms_by_ωB97M-V_kJ_per_mol": -505.4, "centre": "Si2", "centre's_charge": 1.43, "centre's_neighbours": [{"atoms": "Si2–Ge3", "group": "GeH₃(O), which leaves", "length_ang": 3.198, "bond_order": 0, "charge": 0.82}, {"atoms": "Si2–F1", "group": "F", "length_ang": 1.632, "bond_order": 0.6, "charge": -0.6, "hydrogen_bonds_accepted": 0}, {"atoms": "Si2–O4", "group": "O(Ge)", "length_ang": 1.624, "bond_order": 0.8, "charge": -0.96, "hydrogen_bonds_accepted": 1}, {"atoms": "Si2–H12", "group": "H", "length_ang": 1.47, "bond_order": 0.89, "charge": -0.19}, {"atoms": "Si2–H13", "group": "H", "length_ang": 1.474, "bond_order": 0.88, "charge": -0.2}], "imaginary_modes_counted_as_real_per_cm": ["25i"]}], "barrier": {"at_25_C_kJ_per_mol": {"ωB97M-V": 73.2, "PBE0-D3(BJ)": 59.1, "r²SCAN-D4": 30.4, "LC-ωPBE-D3(BJ)": 90.3, "ωB97M-V in C-PCM": 83.3}, "range_over_the_methods_kJ_per_mol": 59.9, "that_range_as_percent_of_ωB97M-V's_barrier": 82, "by_ωB97M-V_it_runs": "from the separate reactants to saddle 2", "its_parts_by_ωB97M-V_kJ_per_mol": {"energy_in_a_vacuum": 62.2, "the_continuum": -40.4, "zero_point_energy": 0.1, "thermal_enthalpy": -0.3, "minus_T_times_entropy": 51.6}, "the_same_rise_by_the_structures'_B3LYP-D4_kJ_per_mol": 56.1}, "rates": [{"celsius": 25, "barrier_by_ωB97M-V_kJ_per_mol": 73.2, "log10_of_the_rate_per_second_with_1_mol_per_L_of_etchant": {"ωB97M-V": 0.0, "PBE0-D3(BJ)": 2.4, "r²SCAN-D4": 7.5, "LC-ωPBE-D3(BJ)": -3.0, "ωB97M-V in C-PCM": -1.8}, "log10_of_the_dilute_rate_constant_from_the_separate_reactants_by_ωB97M-V_L_per_mol_s": 0.0}, {"celsius": 80, "barrier_by_ωB97M-V_kJ_per_mol": 83.3, "log10_of_the_rate_per_second_with_1_mol_per_L_of_etchant": {"ωB97M-V": 0.6, "PBE0-D3(BJ)": 2.6, "r²SCAN-D4": 7.0, "LC-ωPBE-D3(BJ)": -2.0, "ωB97M-V in C-PCM": -0.9}}], "net_reaction": {"about": "That bond's reaction with the neutral reagent, between separate molecules in the continuum with no explicit water, each at 1 mol/L but for water, which is pure. The path's own products may differ from these, as by taking up water. Against eight measured equilibria, ωB97M-V's net reactions are 28 kJ/mol (109%) too favourable for the four in which HF replaces a borate's OH, and 6 (47%) off on average for the rest.", "smiles": "CC(=O)OO + F[SiH2][GeH3] >> CC(=O)O + F[SiH2][O][GeH3]", "free_energy_at_25_C_kJ_per_mol": {"ωB97M-V": -468.2, "PBE0-D3(BJ)": -444.7, "r²SCAN-D4": -449.0, "LC-ωPBE-D3(BJ)": -462.1, "CCSD(T)": -472.8, "ωB97M-V in C-PCM": -463.9}, "energy_without_thermal_terms_by_ωB97M-V_kJ_per_mol": -474.7}, "starts_in_the_search": 7455, "series": ["Si–GeH₃, with H or F on the centre, in which what changes is the number of F groups on the centre", "SiH₂F–GeH₃ with each etchant"], "structures_ang": {"the separate cluster": ["F -0.662 1.178 1.840", "Si -0.801 -0.129 0.857", "Ge 0.796 0.071 -0.906", "H -0.567 -1.313 1.717", "H -2.202 -0.131 0.372", "H 0.481 1.301 -1.776", "H 2.213 0.217 -0.321", "H 0.741 -1.195 -1.783"], "the reactants' complex": ["F -1.624 -2.715 3.163", "Si -1.220 -1.629 1.975", "Ge 0.092 -2.887 0.425", "O -0.549 0.193 0.294", "O -1.308 0.220 -0.913", "C -0.527 0.181 -2.018", "C -1.372 0.078 -3.250", "O 0.685 0.204 -1.984", "O -0.543 2.626 1.100", "O 2.607 0.392 0.062", "O 2.123 2.688 1.469", "H -0.489 -0.584 2.725", "H -2.537 -1.176 1.480", "H 1.573 -2.466 0.502", "H -0.398 -2.683 -1.020", "H 0.006 -4.393 0.755", "H 1.854 0.301 -0.563", "H -2.416 0.354 -3.056", "H -1.334 -0.969 -3.593", "H -0.939 0.716 -4.033", "H -0.601 1.165 0.623", "H -0.992 2.742 1.952", "H 2.537 -0.386 0.637", "H 2.352 1.868 0.962", "H 0.428 2.751 1.286", "H 2.593 3.407 1.019"], "saddle 1": ["F -1.391 0.665 3.957", "Si -0.718 0.625 2.385", "Ge -2.516 -0.608 1.375", "O 0.072 0.500 0.474", "O 1.412 1.018 0.455", "C 2.319 0.120 0.023", "C 3.700 0.702 0.054", "O 2.037 -1.005 -0.341", "O -1.380 -0.530 -2.932", "O -0.241 -2.330 -1.264", "O -0.932 1.527 -1.478", "H -0.630 2.094 2.216", "H 0.524 -0.083 2.768", "H -2.143 -2.104 1.242", "H -2.899 -0.117 -0.037", "H -3.787 -0.538 2.251", "H -0.458 1.065 -0.535", "H 4.115 0.656 -0.964", "H 3.706 1.736 0.417", "H 4.323 0.070 0.705", "H -1.136 0.743 -2.113", "H -1.013 -1.247 -2.346", "H 0.490 -1.816 -0.854", "H -0.850 -2.519 -0.533", "H -2.329 -0.717 -3.010", "H -0.274 2.093 -1.916"], "intermediate 1": ["F -0.897 -3.133 3.034", "Si -0.849 -1.940 1.783", "Ge 1.543 -1.743 1.863", "O -1.010 -0.485 0.476", "O -0.415 -0.853 -0.780", "C -1.047 -0.339 -1.846", "C -0.398 -0.791 -3.120", "O -2.013 0.401 -1.771", "O 2.434 1.726 0.335", "O -1.407 3.040 -0.901", "O -0.080 1.822 0.941", "H -1.463 -2.831 0.767", "H -1.662 -0.965 2.558", "H 2.201 -1.226 0.561", "H 1.967 -0.753 2.976", "H 2.234 -3.088 2.199", "H -0.440 0.857 0.794", "H -0.087 0.101 -3.686", "H 0.466 -1.441 -2.938", "H -1.151 -1.326 -3.718", "H 3.001 2.180 0.979", "H 2.685 0.788 0.397", "H -1.795 2.230 -1.292", "H -2.161 3.557 -0.575", "H -0.569 2.396 0.251", "H 0.913 1.815 0.713"], "saddle 2": ["F -2.177 1.881 0.708", "Si -0.919 1.403 -0.430", "Ge -2.486 -0.403 -1.137", "O -0.091 0.420 -1.612", "O 1.420 0.989 -1.983", "C 2.375 0.228 -1.510", "C 3.753 0.727 -1.877", "O 2.208 -0.793 -0.842", "O -0.149 -0.971 2.719", "O -2.340 0.274 2.859", "O 0.208 -1.996 0.483", "H -0.952 2.699 -1.155", "H 0.104 1.332 0.644", "H -3.696 0.325 -1.777", "H -2.995 -1.093 0.152", "H -2.057 -1.515 -2.114", "H 0.012 -1.392 1.751", "H 3.722 1.683 -2.412", "H 4.343 0.828 -0.954", "H 4.234 -0.036 -2.509", "H 0.582 -2.883 0.596", "H -1.065 -0.464 2.757", "H -2.372 0.898 2.097", "H -3.087 -0.331 2.726", "H 0.555 -0.318 2.882", "H 0.868 -1.493 -0.066"], "the products' complex": ["F -2.248 -1.867 -2.442", "Si -1.069 -1.464 -1.388", "Ge -2.670 0.187 0.834", "O -1.536 -0.132 -0.584", "O 1.501 -1.135 0.418", "C 1.152 -0.526 1.431", "C 0.662 -1.217 2.670", "O 1.163 0.786 1.522", "O 1.781 2.097 -0.617", "O 2.891 -0.162 -1.757", "O -0.702 2.250 -1.770", "H 0.105 -1.159 -2.219", "H -0.934 -2.636 -0.505", "H -2.807 -1.154 1.565", "H -1.955 1.268 1.645", "H -3.980 0.667 0.197", "H -1.266 2.972 -1.454", "H 0.739 -2.305 2.562", "H -0.387 -0.933 2.847", "H 1.245 -0.877 3.540", "H 1.436 1.258 0.652", "H 2.238 1.425 -1.174", "H 2.421 -0.449 -2.554", "H 2.389 -0.567 -1.011", "H 0.905 2.236 -1.057", "H -1.071 1.438 -1.354"]}, "run_times": ["search by a learned potential (OrbMol-v2) plus a model of solvation (26 atoms): 1,026 s on 32 vCPUs (Intel Xeon).", "convergence of saddles, with the descents to their ends, by B3LYP-D4 in C-PCM water, in PySCF, 5 runs (26 atoms): 670 to 1,889 s each on 8 vCPUs (AMD EPYC, Intel Xeon).", "relaxation of the lowest candidates by B3LYP-D4 in C-PCM water, in PySCF, 3 runs (26 atoms): 361 to 631 s each on 8 vCPUs (AMD EPYC, Intel Xeon).", "vibrations by B3LYP-D4 in C-PCM water, in PySCF, 6 runs (18 to 26 atoms): 214 to 989 s each on 16 vCPUs (AMD EPYC, Intel Xeon).", "def2-TZVPD single points in PySCF, in four functionals in SMD water, and in ωB97M-V also in C-PCM and a vacuum, 12 runs (8 to 26 atoms): 44 to 1,052 s each on 4 vCPUs (AMD EPYC, Intel Xeon).", "search by a learned potential (OrbMol-v2) plus a model of solvation, 4 runs (8 to 9 atoms): 22 to 279 s each on 4 vCPUs (AMD EPYC).", "relaxation of the lowest candidates by B3LYP-D4 in C-PCM water, in PySCF, 5 runs (8 to 18 atoms): 24 to 246 s each on 4 vCPUs (AMD EPYC).", "vibrations by B3LYP-D4 in C-PCM water, in PySCF, 4 runs (8 to 9 atoms): 50 to 108 s each on 4 vCPUs (AMD EPYC).", "search by a learned potential (OrbMol-v2) plus a model of solvation (18 atoms): 634 s on 16 vCPUs (AMD EPYC)."]}